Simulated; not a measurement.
{"formula": "BaMg2MnTe4", "space_group": "Cmcm", "property": "orbital make-up of the electronic states", "method": {"name": "r²SCAN+rVV10, with Löwdin's projections of the states", "program": "our DFT code", "known_error": "In our tests on 61 crystals, our DFT code and VASP agreed within 0.05 eV on a centre and 1 point on a share nine times in ten, but another choice of orbitals often changes a share by 10 to 60% of itself, and typically moves a centre by 0.1 eV, or by 0.3 for an early metal's d and 0.7 for a metal's p."}, "notes": ["Our DFT code projects the states on free atoms' orbitals, made orthogonal by Löwdin's method, and our own script averages over energy, so counts and shares are approximate.", "A shell's centre is the mean energy of the middle 80% of its filled states, over all its element's atoms, and its marks are the means around their 10% and 90% points. Its count includes its share of the bonds, so a formally empty shell has one too.", "Energies are from the valence-band top, and states are counted down to −12 eV, or −17 for Ba 5p, Te 5s and Te 5p. A shell may have gaps between its marks, so its centre is a mean and needn't be a level. Weight in a distant band can pull a mark far out, and the centre too.", "The shares of the highest filled and the lowest empty state are means over any states that are degenerate with them. Those within 0.3 eV can differ, since a flatter band nearby can outweigh that state.", "The rest of the states lies in shells that aren't named, such as most elements' outer s, or in no orbital, as between the atoms. Most metals' empty p shells aren't projected on, so their neighbours' counts and shares take in part of that weight.", "The empty d shell of Ba is projected on for the shares, and not for the counts.", "The d shell of Ba is wide enough to take in part of the neighbours' states, so its weight in the filled states can be too high.", "These states are calculated without spin–orbit coupling, which would split Ba 5p and Te 5p.", "The remaining notes are on the crystal's structure and ground state.", "Without a U, the gap in r²SCAN+rVV10 of a compound with moments on an open d shell can be several times too narrow.", "With spin–orbit coupling a gap in r²SCAN+rVV10 is usually too narrow, so it needn't be nearer the real one than the gap without.", "r²SCAN+rVV10 can choose the wrong magnetic order, or give one to a crystal that really has none."], "caution": "The crystal's structure or ground state is in some doubt; see the notes after the results.", "structure": {"cell": {"a": 4.391, "b": 14.716, "c": 15.011}, "sites": [["Ba", "4c", 0, 0.1247, 0.25], ["Mg", "8f", 0, 0.3755, 0.055], ["Mn", "4c", 0, 0.8434, 0.25], ["Te", "4a", 0, 0, 0], ["Te", "4c", 0, 0.446, 0.25], ["Te", "8f", 0, 0.262, 0.6071]], "relaxed_in": "r²SCAN+rVV10", "starting_structure": "a calculated one from the Alexandria database"}, "values": {"filled_shells": {"Ba 5p": {"electrons_per_atom": 6.0, "centre_eV": -13.27, "lower_mark_eV": -13.5, "upper_mark_eV": -12.6}, "Mn 3d": {"electrons_per_atom": 5.5, "centre_eV": -3.05, "lower_mark_eV": -4.0, "upper_mark_eV": -1.1}, "Te 5s": {"electrons_per_atom": 1.9, "centre_eV": -10.52, "lower_mark_eV": -11.3, "upper_mark_eV": -9.0}, "Te 5p": {"electrons_per_atom": 5.2, "centre_eV": -2.07, "lower_mark_eV": -4.0, "upper_mark_eV": -0.6}}, "shares_within_0.3_eV_of_the_valence_band_top_percent": {"Te 5p": 83, "Mn 3d": 10, "Ba 5d": 3, "the rest": 3}, "shares_within_0.3_eV_of_the_conduction_band_bottom_percent": {"Mn 3d": 42, "Ba 5d": 25, "Te 5p": 5, "Te 5s": 1, "the rest": 26}, "shares_of_the_highest_filled_state_percent": {"Te 5p": 85, "Mn 3d": 11, "Ba 5d": 1, "the rest": 3}, "shares_of_the_lowest_empty_state_percent": {"Ba 5d": 47, "Mn 3d": 31, "Te 5p": 5, "Te 5s": 1, "the rest": 17}}, "ground_state": {"method": "r²SCAN+rVV10", "program": "our DFT code", "energy_above_hull_meV_per_atom": 84, "magnetic_order": "antiferromagnetic"}, "notes_on_the_results": {"notes": ["The highest energy at which Ba 5p holds most of the states is −13.02 eV, and the next band begins 1.40 eV above that.", "The remaining notes are on the crystal's structure and ground state.", "The ground state's band edges weren't searched for again with spin–orbit coupling, so its gap with that may be too wide."]}, "run_times": {"this_property": ["Our DFT code, r²SCAN+rVV10 single point with density of states, 2 runs (32 atoms, 36 k-points, 224-point k-mesh for the density of states, spin-polarised): 4.5 to 4.6 min each on 16 vCPUs (AMD EPYC).", "Of these, the runs added for the analysis of the shells (methods run: r²SCAN+rVV10) used 72 vCPU-minutes.", "Of these, the runs added for the analysis of the band edges (methods run: r²SCAN+rVV10) used 74 vCPU-minutes.", "A calculation may also rest on runs that weren't added for it."]}}